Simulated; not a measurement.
{"formula": "FrCoTaO2F4", "space_group": "C2", "property": "altermagnetism and spin splitting", "method": {"name": "r²SCAN+U (U = 2.3 eV on Co)", "program": "dft", "known_error": "Its classing of a given order agreed with a second analysis for all 137 antiferromagnets in our tests, so it is as sure as the calculated order and structure."}, "notes": ["The values leave out spin–orbit coupling.", "The remaining notes are on the crystal's structure and ground state.", "Nearly all the compounds of Fr from which the hull is built are copies of like elements' compounds, so a missing competing phase is likelier than usual.", "In our tests on five chlorides and bromides, the gap in r²SCAN with a U was up to 1.5 eV too narrow. We have tested no fluoride, whose gap may be several eV too narrow.", "r²SCAN+U can choose the wrong magnetic order, or give one to a crystal that really has none."], "values": {"is_altermagnet": false, "largest_spin_moment_within_a_sphere_μB": 2.61, "best_other_order_less_best_altermagnet_meV_per_magnetic_atom": -0.7}, "structure": {"cell": {"a": 10.497, "b": 10.764, "c": 7.429, "beta": 134.69}, "sites": [["Fr", "2a", 0, 0, 0], ["Fr", "2b", 0, 0.247, 0.5], ["Co", "4c", 0.2486, 0.3831, 0.2509], ["Ta", "4c", 0.016, 0.6241, 0.2593], ["O", "2a", 0, 0.6913, 0], ["O", "2b", 0, 0.5943, 0.5], ["O", "4c", 0.1755, 0.5039, 0.3684], ["F", "2a", 0, 0.3083, 0], ["F", "2b", 0, 0.9501, 0.5], ["F", "4c", 0.1804, 0.7633, 0.8817], ["F", "4c", 0.1965, 0.7543, 0.4897], ["F", "4c", 0.1989, 0.5192, 0.9958]], "relaxed_in": "r²SCAN+U (U = 2.3 eV on Co)", "starting_structure": "a guess, made by putting other elements into another crystal's structure, with its cell estimated from like compounds, by learned potentials and a fit to DFT's volumes"}, "ground_state": {"method": "r²SCAN+U", "program": "dft", "energy_above_hull_meV_per_atom": 0, "magnetic_order": "antiferromagnetic"}, "notes_on_the_results": {"notes": ["In the calculated order, spins are opposed in all of the Co–Co pairs at 3.71 Å and in all at 3.75 Å. The real crystal's pattern can be another.", "It isn't an altermagnet, since a translation takes one spin's atoms to the other's, which makes the two spins' bands the same at every k-point. Of the orders that were searched, the best altermagnet lies 0.7 meV per Co higher. That compares the best order of each sort on the structure and k-points of the search's rougher runs, and so leaves out what each gains by relaxing."]}}